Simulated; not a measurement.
{"formula": "CaAu2GaSn", "space_group": "P4/nmm", "property": "Mössbauer parameters", "of": {"nucleus": "197Au"}, "method": {"name": "r²SCAN", "program": "dft", "known_error": "Those of linear gold(I) were 11 to 38% too small, and those of square-planar gold(III) up to 1.9 mm/s off, most of all where the measured one is near zero."}, "notes": ["Spin–orbit coupling is left out, which can move the gradients at and beside Au and Sn. In our tests it moved some heavy elements' by next to nothing, and Bi's in Bi₂Se₃ by over half.", "The line was fitted to shifts from −1.47 to +2.45 mm/s, so one outside that range may be further off."], "values": {"sites": {"Au1": {"isomer_shift_mm_per_s": null, "quadrupole_splitting_mm_per_s": 0.84, "Vzz_1e21_V_per_m2": 7.95, "asymmetry": 0, "Vzz_axis": "along c"}, "Au2": {"isomer_shift_mm_per_s": null, "quadrupole_splitting_mm_per_s": -0.97, "Vzz_1e21_V_per_m2": -9.12, "asymmetry": 0, "Vzz_axis": "along c (towards a neighbouring Ga)"}}}, "structure": {"origin_choice": 2, "cell": {"a": 4.503, "c": 10.949}, "sites": [["Ca", "2c", 0.25, 0.25, 0.231], ["Au", "2a", 0.75, 0.25, 0], ["Au", "2c", 0.25, 0.25, 0.658], ["Ga", "2c", 0.25, 0.25, 0.8833], ["Sn", "2b", 0.75, 0.25, 0.5]], "relaxed_in": "r²SCAN", "starting_structure": "a calculated one from the Open Quantum Materials Database"}, "ground_state": {"method": "r²SCAN", "program": "dft", "energy_above_hull_meV_per_atom": 24, "magnetic_order": "none"}, "notes_on_the_results": {"notes": ["The parameters are for atoms at rest. Velocities are for the γ ray of 77.3 keV. The splitting has the sign of eQVzz, for the ground level's tabulated quadrupole moment Q of +547 mb (Stone, IAEA, INDC(NDS)-0833, 2021). A site's number counts its element's sites in the structure's order.", "At Au1 the isomer shift comes out as +3.69 mm/s.", "At Au2 the isomer shift comes out as +3.87 mm/s.", "By Löwdin's projections in the DFT code, Au1's d orbitals hold 9.61 electrons, and dxy + dx²−y² − (dxz + dyz)/2 − dz² is −0.01, with z along the axis of Vzz; Au2's d orbitals hold 9.63 electrons, and dxy + dx²−y² − (dxz + dyz)/2 − dz² is +0.03, with z along the axis of Vzz. These counts move charge from anions to cations, so they compare only between sites with like neighbours, and to about 0.03 electron. A positive imbalance makes Vzz more positive, but uneven p orbitals, which aren't counted, often outweigh it.", "The isomer shift is against a source in Pt, from the density at the nucleus by a straight line that is fitted to the measured shifts of 12 sites. It misses those by nearly a fifth of their range, so the shift isn't given as a value."]}, "run_times": {"this_property": ["r²SCAN single point with electric field gradients (10 atoms, 1,690 k-points): 63 s on 4 vCPUs (Intel Xeon).", "r²SCAN single point with electric field gradients on a coarser k-mesh as a check (10 atoms, 784 k-points): 47 s on 4 vCPUs (Intel Xeon).", "r²SCAN single point (10 atoms, 384 k-points): 27 s on 4 vCPUs (AMD EPYC).", "Together these used 9.1 vCPU-minutes."]}}